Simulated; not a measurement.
{"formula": "Sr5Bi2O2", "space_group": "P4/mmm", "property": "lattice thermal conductivity", "of": {"temperature_K": 600}, "method": {"name": "the phonons' Boltzmann equation with three-phonon, four-phonon and isotope scattering, and wave-like tunnelling between branches, on forces from r²SCAN+rVV10", "program": "The DFT code, phono3py 4.13 and FourPhonon 1.3, with our own scripts for the force constants", "known_error": "In our tests near 300 K, some in PBEsol, crystals that were too anharmonic for this method or had imaginary modes came out at 0.3 to 4 times the measured value."}, "notes": ["The crystal is taken as perfectly ordered, and any mixing of its elements on one kind of site, as in a solid solution, would usually lower the conductivity, and greatly if their masses differ widely.", "An element's sites are numbered in the order in which the structure lists them.", "Wavevectors q are in the reciprocal axes of the conventional cell.", "The vibrations are calculated without spin–orbit coupling, which can shift them with such heavy atoms.", "The remaining notes are on the crystal's structure and ground state.", "The ground state's two gaps alone don't show whether spin–orbit coupling has inverted the bands.", "Without spin–orbit coupling, the gap in r²SCAN+rVV10 of a compound of Pb, Bi or Po can be far wider than the real one, as it is in PbTe and Bi₂Te₃.", "With spin–orbit coupling a gap in r²SCAN+rVV10 is usually too narrow, unless the bands are inverted, so it needn't be nearer the real one than the gap without."], "caution": "Some of these results are doubtful; see the notes after them.", "values": {"conductivity_W_per_m_K": null}, "structure": {"cell": {"a": 5.063, "c": 10.015}, "sites": [["Sr", "1a", 0, 0, 0], ["Sr", "4i", 0, 0.5, 0.2794], ["Bi", "1c", 0.5, 0.5, 0], ["Bi", "1d", 0.5, 0.5, 0.5], ["O", "2g", 0, 0, 0.2404]], "relaxed_in": "r²SCAN+rVV10", "starting_structure": "a calculated one from the Alexandria database"}, "ground_state": {"method": "r²SCAN+rVV10", "program": "dft", "energy_above_hull_meV_per_atom": 61, "magnetic_order": "none"}, "notes_on_the_results": {"notes": ["The conductivity isn't settled, since at 600 K the calculated widths of its phonons are on average 9.9% of their frequencies, and we trust this perturbation theory only up to 8%. The fitted force constants give no imaginary phonon.", "The solution itself came to 1.24 W/(m K), as a mean over directions. That and the figures below may be far off, and count as no values. In our tests, crystals that were too anharmonic mostly came out at 0.4 to 0.9 times their measured conductivities, but CuI at 4 times. The force constants were fitted to the forces in 86 randomly displaced supercells, with Born charges found by perturbation theory with r²SCAN.", "By direction, the solution came to 1.30 W/(m K) in the plane of a and b, and 1.10 along c.", "The heat capacity is 1.43 MJ/(m³ K). In displacements as large as classical thermal motion's, the cubic forces are 24% of the harmonic ones. The strongest bonds set that figure, which says little of a loosely held atom. Over all the modes, most of which carry little heat, the phonons' widths are on average 9.9% of their frequencies. Four-phonon collisions make 15% of the scattering of those that carry the heat.", "Half of the heat is carried by phonons below 47 cm⁻¹, and nine tenths below 141, in a spectrum that reaches 398. Half is carried by free paths of over 5.2 nm, in modes that hold 3.4% of the heat capacity. Half is carried by phonons that are faster than 1.9 km/s, and half by those that live longer than 3.6 ps. These medians follow whichever modes still carry the heat, so more scattering can raise them.", "By frequency, in steps of 25 cm⁻¹ from zero, the shares of the heat are 19, 33, 12, 10, 11, 6, 2, 0, 0 and 1%, with 4% above 250. By branch, counted from the lowest at each wavevector, the first 6 carry 14, 24, 19, 4, 3 and 1%, and the other 21 together 35%.", "These are the 8 modes with the largest shares of the heat on this mesh of 1,183 wavevectors, each with its number of equivalent wavevectors, its frequency, speed and lifetime, and their joint share: branch 2 at q = (1/13, 0, 0), ×4, 14 cm⁻¹, 2.7 km/s, 45 ps, 3.1%; branch 3 at q = (1/13, 0, 1/7), ×8, 25 cm⁻¹, 3.5 km/s, 15 ps, 3.0%; branch 3 at q = (0, 0, 1/7), ×2, 19 cm⁻¹, 3.9 km/s, 41 ps, 2.8%; branch 2 at q = (1/13, 0, 1/7), ×8, 17 cm⁻¹, 2.4 km/s, 25 ps, 2.4%; branch 3 at q = (1/13, 1/13, 1/7), ×8, 33 cm⁻¹, 3.6 km/s, 8.5 ps, 1.6%; branch 3 at q = (1/13, 1/13, 0), ×4, 30 cm⁻¹, 3.9 km/s, 10 ps, 1.3%; branch 2 at q = (1/13, 1/13, 1/7), ×8, 21 cm⁻¹, 2.3 km/s, 16 ps, 1.3%; branch 1 at q = (1/13, 0, 0), ×4, 11 cm⁻¹, 2.1 km/s, 28 ps, 1.2%. The modes nearest Γ also stand for the longer waves that the mesh misses, so their shares, and those of the lowest frequencies, depend on the mesh. The four-phonon rates are sampled at random, so the lifetime and share of a mode that is scattered mostly that way can be far off.", "It would be 18% higher without four-phonon scattering, the same with one isotope of each element, and 1% lower by relaxation times, which treat every collision as resisting the flow. Tunnelling between modes gives 15% of it, or 0.19 W/(m K), which is left out of the shares of the heat above. Our own correction for the longest sound waves, which phono3py's mesh samples poorly, gives 7% of the conductivity. In grains of 100 nm, whose walls scatter every phonon, it is 1.09 W/(m K), or 88% as much. Of the heat in those grains, tunnelling aside, half is carried below 53 cm⁻¹ and nine tenths below 147, and the lowest three branches carry 51%. With the bulk crystal's tunnelling, the conductivity within such a grain is 1.17 W/(m K) along a, 1.17 along b and 0.92 along c. Tunnelling isn't calculated again for the mean values without four-phonon scattering, with one isotope of each element and in grains, but is held at 0.19 W/(m K).", "By the fitted force constants, the lowest optical mode at Γ is 54 cm⁻¹, moving the atoms mostly perpendicular to c, with 83% of its kinetic energy on Bi (54% on Bi1 and 30% on Bi2) and 17% on Sr; and the lowest mode of the waves that double the cell, at Z, is 34 cm⁻¹, moving the atoms mostly perpendicular to c, with 56% of its kinetic energy on Bi (56% on Bi1) and 42% on Sr (23% on Sr2 and 19% on Sr1). Under 40 cm⁻¹ the fit can be off by tens of cm⁻¹, and can hide a weak instability.", "At 600 K its phonons are strongly damped. Heat then also shifts their frequencies, which is left out, and can change the value by a third or more.", "A separate calculation of its harmonic spectrum, by frozen waves, found no imaginary mode at its own wavevectors."]}, "run_times": {"this_property": ["Drawing of randomly displaced supercells: 1 s on 4 vCPUs (Intel Xeon).", "r²SCAN+rVV10 single point, 90 runs: from 9 s (27 atoms, 12 k-points) to 23 s (45 atoms, 12 k-points) on 16 vCPUs (AMD EPYC), summing to 24 min.", "r²SCAN DFPT permittivity and Born charges with their ground state (9 atoms, 100 k-points, 405-point k-mesh for the density and further k-points of its own for the field's response): 69 s on 16 vCPUs (AMD EPYC).", "phono3py and FourPhonon, phonon Boltzmann transport with three-phonon scattering and randomly sampled four-phonon processes, after a fit of force constants to given forces (9 atoms, 1,183 three-phonon q-points): 3.8 min on 16 vCPUs (AMD EPYC).", "Together these used 7.7 vCPU-hours."]}}